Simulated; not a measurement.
{"formula": "PdPt3", "space_group": "Pm-3m", "property": "relaxed structure and formation energy", "method": {"name": "r²SCAN", "program": "dft", "known_error": "On alloys and other crystals with few anions or none in our tests, it missed measured formation enthalpies by 0.05 eV per atom and volumes by 1.5% on average. Its competing phases and elements may have used any of our builds. Put on one zero, their energies agreed within 0.13 meV per atom in nine of ten, but about one magnetic run in fifty ended in another state."}, "notes": ["A learned potential took the relaxation's first steps, and DFT finished it. No distortion of lower symmetry was looked for, except any that an order of spins or orbitals brings, so the crystal may be unstable against one.", "The values with spin–orbit coupling rest on a further run, with no atom moved and the spins started along c. All the others leave it out.", "The hull is built from a list of measured and predicted phases of these elements, in the same method. Most of those were relaxed by a learned potential and then loosely by DFT, which in a few left the potential's cell as it was.", "In our tests the cohesive energies of 22 transition metals missed by 0.4 eV per atom on average, and a compound carries its elements' errors in proportion.", "The states at the Fermi level are averaged over about 0.1 eV.", "The formation energy is relative to fcc Pd (ferromagnetic in r²SCAN, unlike the real metal; the moments lower that metal by about 10 meV per Pd atom) and fcc Pt.", "r²SCAN can give a metal moments that are too large, or that the real one lacks, and can choose the wrong order."], "caution": "Some of these results are doubtful; see the notes after them.", "values": {"formation_energy_eV_per_atom": -0.028, "energy_above_hull_meV_per_atom": 0, "cohesive_energy_eV_per_atom": 5.31, "band_gap_eV": 0.0, "states_at_fermi_level_per_eV_per_atom": 1.55, "unenhanced_sommerfeld_coefficient_mJ_per_K2_per_mol_of_atoms": 3.66, "density_g_per_cm3": 18.91, "volume_Å3_per_atom": 15.18, "magnetic_order": "ferromagnetic", "kind_of_order_is_decided_in_this_method": true, "net_moment_μB_per_formula_unit": 1.2, "formation_energy_with_spin_orbit_eV_per_atom": -0.035, "band_gap_with_spin_orbit_eV": 0.0, "dimensions_of_bonding": 3, "is_polar": false, "nearest_neighbours_Å": {"Pd–Pt": 2.78}, "neighbours": {"Pd": "12 Pt at 2.78 Å [cuboctahedron]", "Pt": "4 Pd at 2.78 Å and 8 Pt at 2.78 Å [cuboctahedron]"}, "shortest_distances_of_other_pairs_Å": {"Pd–Pd": 3.93}, "lowest_mixture_of_other_formulas": [{"formula": "Pd3Pt5", "space_group": "R-3m", "share_of_atoms": 0.5, "formation_energy_eV_per_atom": -0.036, "structure_is_from": "Alexandria"}, {"formula": "PdPt7", "space_group": "Fm-3m", "share_of_atoms": 0.5, "formation_energy_eV_per_atom": -0.015, "structure_is_from": "OQMD"}], "energy_above_that_mixture_meV_per_atom": -3}, "structure": {"cell": {"a": 3.931}, "sites": [["Pd", "1a", 0, 0, 0], ["Pt", "3c", 0, 0.5, 0.5]], "relaxed_in": "r²SCAN", "before_relaxation": {"source": "a calculated one from the Alexandria database", "space_group": "Pm-3m", "cell": {"a": 3.963}, "sites": [["Pd", "1a", 0, 0, 0], ["Pt", "3c", 0, 0.5, 0.5]]}}, "notes_on_the_results": {"notes": ["Another structure of this formula, one from Alexandria in space group Cmmm, lies 2 meV per atom below the crystal, which counts as a tie, and has nearly the same volume.", "The relaxed crystal is itself among the listed phases, one built by analogy with a form of NiPt₃.", "Its states at the Fermi level have no value with spin–orbit coupling, since the ground state and the further runs with it and without it don't all have the same net moment, which may or may not be the coupling's doing.", "The moments vanish in a run with spin–orbit coupling, so the magnetic order that is given may exist only without it."]}, "run_times": {"relaxation_and_ground_state": ["The learned potential PET-MAD, first guess at the structure, which DFT may not use (4 atoms): 13 s on 4 vCPUs (AMD EPYC).", "r²SCAN single point, 11 runs: from 5 s (4 atoms, 500 k-points, light settings) to 16 s (8 atoms, 432 k-points, spin-polarised, light settings) on 4 vCPUs (AMD EPYC), summing to 91 s.", "r²SCAN relaxation, 2 runs (4 atoms, 686 k-points, spin-polarised, 4 steps): 12 s each on 4 vCPUs (AMD EPYC).", "r²SCAN relaxation (4 atoms, 3,456 k-points, spin-polarised, 5 steps): 7 s on 16 vCPUs (AMD EPYC).", "r²SCAN single point with band energies (4 atoms, 3,456 k-points, bands at 140 k-points, spin-polarised): 19 s on 4 vCPUs (AMD EPYC).", "r²SCAN single point with density of states, 2 runs (4 atoms, 2,916 k-points, spin-polarised): 16 to 17 s each on 4 vCPUs (AMD EPYC).", "r²SCAN+SOC single point with density of states, 2 runs (4 atoms, 2,916 k-points): 24 to 30 s each on 16 vCPUs (AMD EPYC).", "r²SCAN+SOC single point with density of states (4 atoms, 2,916 k-points): 3.4 min on 16 vCPUs (AMD EPYC).", "Together these used 83 vCPU-minutes."]}}